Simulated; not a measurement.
{"formula": "Tl2PbI2Cl2", "space_group": "I4/mmm", "property": "refractive index and optical absorption", "method": {"name": "r²SCAN+rVV10 by independent particles, moved to HSE06's gap, without excitons, local fields, phonons or spin–orbit coupling", "program": "dft", "known_error": "In our tests on 54 crystals with direct gaps over 1.2 eV, it missed the refractive index measured below the gap by 3% on average, while Abbe numbers were about a quarter too high, and absorption near the edge was often only half the measured."}, "notes": ["Local fields would lower the index and the absorption most for light polarised perpendicular to its layers. In our tests on four layered semiconductors, that index less the one within the layers was 0.2 to 0.6 too high, so a large birefringence may be half the real one, and a small one many times too small or of the wrong sign. If p, d or f levels of Tl, Pb and I form a band edge, spin–orbit coupling mixes them, which can shrink the spread between polarisations.", "The onsets share the error of HSE06's gap. In our tests on ten halides of Tl or Pb, HSE06 without spin–orbit coupling missed the measured gap by 0.3 eV on average, either way.", "If this is a halide perovskite, its gap with the coupling is far too narrow: in our tests by 0.5 eV with germanium, and in static cubic cells by 1.1 to 2.1 with tin and 1.5 with lead.", "Coordinates of k are in the reciprocal axes of the conventional cell.", "The remaining notes are on the crystal's structure and ground state.", "Without spin–orbit coupling, the gap in r²SCAN+rVV10 of a halide of Tl or Pb is typically about 10% too narrow.", "With spin–orbit coupling a gap in r²SCAN+rVV10 is usually too narrow, so it needn't be nearer the real one than the gap without."], "caution": "Some of these results are doubtful; see the notes after them.", "structure": {"cell": {"a": 5.515, "c": 17.572}, "sites": [["Tl", "4e", 0, 0, 0.3695], ["Pb", "2a", 0, 0, 0], ["I", "4e", 0, 0, 0.1804], ["Cl", "4c", 0, 0.5, 0]], "relaxed_in": "r²SCAN+rVV10", "starting_structure": "a calculated one from the Open Quantum Materials Database"}, "values": {"refractive_index_at_long_wavelengths": 2.26, "electronic_permittivity": 5.09, "refractive_index_at_589_nm": 2.42, "refractive_index_at_589_nm_by_polarisation": {"across c": 2.3, "along c": 2.64}, "birefringence_at_long_wavelengths": 0.257, "birefringence_at_589_nm": 0.339, "abbe_number": 9.2, "onset_of_direct_absorption_at_1_per_μm_eV": 2.99, "onset_above_band_gap_eV": 0.01, "onset_of_direct_absorption_at_10_per_μm_eV": 3.58, "direct_absorption_at_589_nm_per_μm": 0, "efficiency_of_an_ideal_solar_cell_0.5_μm_thick_by_direct_absorption_percent": 4.7}, "ground_state": {"method": "r²SCAN+rVV10", "program": "dft", "energy_above_hull_meV_per_atom": 81, "magnetic_order": "none"}, "notes_on_the_results": {"notes": ["Every transition is moved up by 0.33 eV, which makes the least direct gap 2.98 eV, as in HSE06. That is also its band gap.", "The transition across r²SCAN+rVV10's least direct gap, at the zone-boundary point k = (0.5, 0.5, 0), is allowed: its Kane energy 2|p|²/m is 4.93 eV, as a mean over polarisations (7.4 across c and 0.00 along c). That is summed over the 2 transitions within about 0.03 eV of the lowest.", "Some polarisation reaches 1 per μm at 2.98 eV, and at 3.31 eV all of them do, a spread of 0.33 eV. By axis, it is first reached at 2.98 eV across c and 3.31 eV along c.", "Up to 10 eV, the mean ε₂, smoothed by 0.1 eV, has peaks of 9.4 at 4.9 eV and 4.1 at 9.0 eV.", "Sunlight (AM1.5G) offers 2.0 mA/cm² above the band gap of 2.98 eV, of which a film 500 nm thick on a mirror, with no reflection at its front, absorbs 1.9. With only the radiative loss of a perfect absorber with that gap, a film's efficiency would be 4.7%.", "Spin–orbit coupling, which is left out, narrows the least direct gap by 0.96 eV, and may move the onsets by as much. The absorption at 589 nm could then be much stronger. The Abbe number would be lower, with the edge so near to blue light. A solar cell's efficiency could be far from this one."]}, "run_times": {"this_property": ["HSE06 single point with band energies (7 atoms, 32 k-points, bands at 4 k-points): 20 s on 16 vCPUs (Intel Xeon).", "r²SCAN+rVV10 single point with independent-particle optics (7 atoms, 75 k-points, 90 bands, k·p interpolation between the k-points): 49 s on 4 vCPUs (Intel Xeon).", "r²SCAN+rVV10 single point with independent-particle optics (7 atoms, 75 k-points, 1 k-point for the optics, 19 empty bands): 24 s on 4 vCPUs (Intel Xeon).", "Together these used 10 vCPU-minutes."]}}